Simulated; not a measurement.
{"material": "amorphous NbYO₄ on 4H-SiC", "family": "amorphous insulators on GaN and silicon carbide", "design": {"channel": "4H-SiC", "host": "Y", "guest": "Nb", "share": 0.5, "nitrogen": 0}, "what": "one cell of amorphous NbYO₄", "formula": "Nb16Y16O64", "method": "Quenched from the melt with the learned potential PET-MAD, which also gave the vibrations, and relaxed with its cell in r²SCAN (our DFT code). The gap with vibrations is from one snapshot, so its difference from the gap at rest is noisy. A gap is at Γ. It passes over one filled level for every 20 anions, and up to as many empty ones that are spread over fewer than ten atoms. Our DFT code is version 0.2.0, and VASP is version 6.6.1, in our patched build r10. PET-MAD gives forces in two ways, as the gradient of its energy and by a quicker direct prediction, which needn't agree with it. This cell was quenched with the gradient, and the glasses in the method's own check against measurements with the direct forces. The optical permittivity is from r²SCAN in VASP.", "check_against_measurements": {"summary": "Barriers for holes were compared with 18 photoemission values from three groups, mostly of simple oxides on GaN. A change of insulator within one group's values was 0.63 eV off, against 1.03 eV for predicting no change, but among the metal oxides alone it was hardly better than predicting no change. Barriers for electrons failed the same check (1.6 eV off, no better than no change), and oxynitrides, the interface's own dipole and the other properties are unchecked.", "properties": {"barrier for holes": {"bar": "missed, with an error in a change of 0.63 eV, where 0.5 was allowed and predicting no change gives 1.03", "least_change_taken_as_resolved": "0.65 eV"}}, "failed": {"barrier for electrons": "an error in a change of 1.63 eV, against a bar of 0.50 and 1.60 for predicting no change"}}, "known_limit": "Against 12 measured cases on GaN and SiC, ten of this method's conduction edges were within about 0.8 eV, as often high as low. MgO's was about 3 eV too low, and that of an oxide of Al and Ti 1.5 eV too high. So a change in the barrier for electrons between insulators was no better than predicting none.", "caveats": ["By our own rule, a cell is partly crystallised if its cations' strongest Bragg peak is over half a perfect crystal's. Glassy ones have 0.15 to 0.4 of it, and some lie between.", "The hybrid's gaps of these glasses can miss those of real films by about 2 eV either way. Silica's is 9.9 eV against a measured 8.9 (Afanas'ev and Stesmans, 2000), and MgO's barriers on GaN are 2.3 eV for holes and 0.1 for electrons, against a measured 1.2 and 2.8 (Supardan and colleagues, 2019)."], "quench_ps": 13.8, "partly_crystallised": false, "density_g_cm3": 4.779, "optical_permittivity_zz": 4.076, "gap_ev": {"r2scan": 3.731, "hse06": 4.789, "dielectric_dependent_pbe0": 5.516, "dielectric_dependent_pbe0_with_vibrations": 5.204}, "cations": {"Nb": {"anions_around": 5.562, "median_bond_angstrom": 1.959}, "Y": {"anions_around": 7.188, "median_bond_angstrom": 2.331}}, "largest_force_left_ev_angstrom": 0.054, "structure_from_learned_potential": {"lattice_angstrom": [[11.199, 0.0, 0.0], [0.0, 11.199, 0.0], [0.0, 0.0, 11.199]], "sites_fractional": [["Nb", 0.5679, 0.6964, 0.8164], ["O", 0.6197, 0.0944, 0.8671], ["Nb", 0.25, 0.6214, 0.6838], ["O", 0.1201, 0.5739, 0.5912], ["O", 0.0176, 0.4532, 0.4249], ["O", 0.0917, 0.3396, 0.232], ["Nb", 0.5063, 0.6678, 0.5241], ["Nb", 0.3407, 0.8727, 0.6013], ["Y", 0.0205, 0.7472, 0.7866], ["Nb", 0.1153, 0.282, 0.3972], ["Y", 0.8204, 0.8364, 0.0015], ["Y", 0.8009, 0.1612, 0.8303], ["Y", 0.6631, 0.3978, 0.6713], ["O", 0.3345, 0.526, 0.01], ["O", 0.711, 0.7673, 0.8556], ["O", 0.9203, 0.2446, 0.4144], ["O", 0.9088, 0.8303, 0.6462], ["O", 0.1046, 0.099, 0.4013], ["Nb", 0.0529, 0.043, 0.8555], ["O", 0.8949, 0.9858, 0.8909], ["O", 0.5722, 0.6784, 0.3783], ["O", 0.9505, 0.3499, 0.6778], ["O", 0.1731, 0.1026, 0.9687], ["O", 0.4965, 0.7046, 0.962], ["O", 0.0177, 0.6188, 0.2266], ["O", 0.3086, 0.2911, 0.047], ["Nb", 0.2639, 0.0485, 0.3319], ["O", 0.7519, 0.1846, 0.0293], ["O", 0.3432, 0.4883, 0.6963], ["Y", 0.532, 0.1091, 0.6871], ["O", 0.4398, 0.0248, 0.0044], ["O", 0.2641, 0.598, 0.2171], ["O", 0.4379, 0.0275, 0.32], ["O", 0.9282, 0.5783, 0.7288], ["O", 0.5307, 0.4991, 0.5316], ["Nb", 0.1704, 0.2794, 0.9589], ["O", 0.8605, 0.0133, 0.5123], ["O", 0.7381, 0.2013, 0.6404], ["O", 0.7598, 0.8168, 0.4148], ["O", 0.4585, 0.7971, 0.1915], ["Y", 0.0479, 0.9435, 0.5252], ["O", 0.2506, 0.4278, 0.3937], ["O", 0.1734, 0.6262, 0.8298], ["O", 0.4733, 0.3425, 0.3388], ["Nb", 0.5899, 0.0736, 0.04], ["O", 0.2727, 0.2144, 0.3102], ["O", 0.0879, 0.4279, 0.9901], ["Nb", 0.9468, 0.4804, 0.5862], ["O", 0.1894, 0.8031, 0.6568], ["O", 0.5561, 0.1714, 0.1773], ["Y", 0.3674, 0.349, 0.5413], ["O", 0.8662, 0.8257, 0.1892], ["O", 0.0648, 0.0449, 0.6942], ["O", 0.6455, 0.7174, 0.6252], ["O", 0.4946, 0.5379, 0.1982], ["O", 0.7885, 0.4848, 0.5399], ["O", 0.6631, 0.9388, 0.1016], ["Nb", 0.7136, 0.3472, 0.0469], ["O", 0.801, 0.5851, 0.3095], ["O", 0.7573, 0.3511, 0.8499], ["O", 0.6731, 0.0707, 0.3785], ["O", 0.7306, 0.3658, 0.2147], ["Y", 0.5819, 0.8816, 0.3107], ["O", 0.2483, 0.9364, 0.471], ["Y", 0.2728, 0.9371, 0.0229], ["Y", 0.4133, 0.4044, 0.8778], ["Y", 0.33, 0.4019, 0.2104], ["O", 0.4809, 0.8551, 0.5029], ["Nb", 0.5356, 0.1839, 0.3542], ["O", 0.242, 0.3087, 0.8202], ["O", 0.1845, 0.2789, 0.5464], ["Nb", 0.4049, 0.6582, 0.1166], ["O", 0.3741, 0.9917, 0.7031], ["Nb", 0.7584, 0.8523, 0.5803], ["Nb", 0.8985, 0.7216, 0.3074], ["O", 0.9947, 0.2178, 0.8864], ["O", 0.4988, 0.3, 0.7118], ["Y", 0.1643, 0.602, 0.3863], ["O", 0.6645, 0.2846, 0.4356], ["O", 0.2673, 0.7523, 0.0456], ["O", 0.4208, 0.7323, 0.7074], ["O", 0.9644, 0.7058, 0.9639], ["O", 0.1242, 0.8951, 0.8888], ["O", 0.4549, 0.168, 0.5059], ["Y", 0.6275, 0.4786, 0.3426], ["O", 0.8477, 0.456, 0.0425], ["O", 0.3302, 0.6683, 0.509], ["O", 0.579, 0.5345, 0.7984], ["Y", 0.1357, 0.6163, 0.0442], ["Y", 0.9221, 0.4369, 0.2335], ["Nb", 0.7908, 0.1647, 0.4778], ["O", 0.6661, 0.9664, 0.6472], ["O", 0.2102, 0.9739, 0.2018], ["O", 0.5597, 0.3725, 0.0047], ["O", 0.02, 0.7656, 0.4188], ["Y", 0.9345, 0.4359, 0.8671]]}, "structure_after_r2scan": {"lattice_angstrom": [[10.973, -0.047, 0.172], [-0.047, 11.376, -0.046], [0.172, -0.046, 10.951]], "sites_fractional": [["Nb", 0.5759, 0.6932, 0.8061], ["O", 0.6174, 0.096, 0.8626], ["Nb", 0.241, 0.6142, 0.681], ["O", 0.1179, 0.564, 0.5795], ["O", 0.0187, 0.4451, 0.4025], ["O", 0.0735, 0.2928, 0.196], ["Nb", 0.5064, 0.6624, 0.516], ["Nb", 0.3412, 0.8662, 0.6104], ["Y", 0.0041, 0.7431, 0.7967], ["Nb", 0.1191, 0.2751, 0.3828], ["Y", 0.7848, 0.8282, 0.0014], ["Y", 0.8028, 0.1614, 0.8257], ["Y", 0.6578, 0.3925, 0.6759], ["O", 0.3496, 0.5327, 0.0027], ["O", 0.7306, 0.7788, 0.806], ["O", 0.9307, 0.2357, 0.4175], ["O", 0.9199, 0.8397, 0.6534], ["O", 0.111, 0.0938, 0.4001], ["Nb", 0.0419, 0.0427, 0.8766], ["O", 0.8807, 0.9859, 0.9092], ["O", 0.5858, 0.6705, 0.3726], ["O", 0.9547, 0.3411, 0.6659], ["O", 0.1598, 0.1033, 0.9944], ["O", 0.5649, 0.7189, 0.9758], ["O", 0.0289, 0.6367, 0.2194], ["O", 0.3026, 0.2917, 0.0493], ["Nb", 0.275, 0.0427, 0.3328], ["O", 0.7405, 0.1977, 0.0245], ["O", 0.3282, 0.4795, 0.6935], ["Y", 0.5253, 0.1104, 0.687], ["O", 0.4269, 0.0529, 0.004], ["O", 0.2857, 0.6077, 0.2117], ["O", 0.452, 0.0234, 0.3204], ["O", 0.9261, 0.5665, 0.7208], ["O", 0.5278, 0.4972, 0.5343], ["Nb", 0.1384, 0.2766, 0.0192], ["O", 0.8601, 0.0135, 0.5205], ["O", 0.7276, 0.1977, 0.6395], ["O", 0.7692, 0.8082, 0.4391], ["O", 0.4729, 0.7938, 0.2048], ["Y", 0.0494, 0.949, 0.5353], ["O", 0.2471, 0.4202, 0.3627], ["O", 0.1525, 0.6135, 0.8301], ["O", 0.4804, 0.3481, 0.3465], ["Nb", 0.5833, 0.0909, 0.0388], ["O", 0.2818, 0.2055, 0.2989], ["O", 0.0704, 0.4497, 0.0378], ["Nb", 0.9456, 0.4697, 0.5746], ["O", 0.1875, 0.7933, 0.6643], ["O", 0.5449, 0.1928, 0.1773], ["Y", 0.368, 0.3521, 0.5296], ["O", 0.8108, 0.8183, 0.2034], ["O", 0.0489, 0.0587, 0.7114], ["O", 0.6418, 0.704, 0.6216], ["O", 0.523, 0.5415, 0.1842], ["O", 0.7831, 0.4707, 0.5327], ["O", 0.6488, 0.9569, 0.1021], ["Nb", 0.7061, 0.3606, 0.0304], ["O", 0.8193, 0.5832, 0.3174], ["O", 0.7618, 0.3489, 0.8424], ["O", 0.6808, 0.0715, 0.3695], ["O", 0.7423, 0.3743, 0.2015], ["Y", 0.6117, 0.8823, 0.3087], ["O", 0.2569, 0.9442, 0.4856], ["Y", 0.2747, 0.9398, 0.0173], ["Y", 0.3784, 0.3907, 0.8761], ["Y", 0.3688, 0.4092, 0.1938], ["O", 0.4833, 0.8444, 0.5072], ["Nb", 0.5392, 0.1844, 0.3528], ["O", 0.1755, 0.3442, 0.8649], ["O", 0.1781, 0.2824, 0.5347], ["Nb", 0.4338, 0.6668, 0.1111], ["O", 0.3751, 0.9803, 0.7194], ["Nb", 0.7574, 0.8454, 0.608], ["Nb", 0.8976, 0.7268, 0.3095], ["O", 0.9803, 0.2178, 0.9173], ["O", 0.4835, 0.2982, 0.7123], ["Y", 0.1676, 0.6006, 0.375], ["O", 0.6696, 0.2792, 0.4315], ["O", 0.3056, 0.7564, 0.0217], ["O", 0.4186, 0.7203, 0.7181], ["O", 0.9497, 0.7265, 0.9793], ["O", 0.1201, 0.8979, 0.8927], ["O", 0.4447, 0.1698, 0.5041], ["Y", 0.6486, 0.472, 0.3497], ["O", 0.8365, 0.4751, 0.0162], ["O", 0.3263, 0.6627, 0.5073], ["O", 0.5826, 0.5363, 0.7995], ["Y", 0.1557, 0.6281, 0.0437], ["Y", 0.9356, 0.4495, 0.1983], ["Nb", 0.7952, 0.1584, 0.4768], ["O", 0.6558, 0.9635, 0.6482], ["O", 0.2221, 0.953, 0.2095], ["O", 0.5442, 0.3673, 0.9959], ["O", 0.0229, 0.7746, 0.4164], ["Y", 0.9643, 0.4249, 0.8604]]}, "run_times": ["r²SCAN and HSE06 on the channel's crystal in our DFT code (8 atoms): 8 s on 16 vCPUs (Intel Xeon).", "melt and quench of the insulator on the channel with PET-MAD, 10 runs (270 atoms): 675 to 1,665 s each on 16 vCPUs (AMD EPYC, Intel Xeon).", "r²SCAN relaxation of the stack in our DFT code, 10 runs (366 atoms): 184 to 508 s each on 16 vCPUs (AMD EPYC, Intel Xeon).", "melt, quench and vibrations of the glass with PET-MAD, on its energy's gradient, 6 runs (96 atoms): 2,580 to 2,830 s each on 4 vCPUs (AMD EPYC).", "r²SCAN relaxation of the glass in our DFT code, 6 runs (96 atoms): 175 to 1,044 s each on 16 vCPUs (AMD EPYC, Intel Xeon).", "levels of the glass in our DFT code, once with HSE06 and twice with dielectric-dependent PBE0, 6 runs (96 atoms): 197 to 313 s each on 16 vCPUs (AMD EPYC)."]}